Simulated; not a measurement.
{"formula": "Cs2PbCoBr6", "space_group": "C2/m", "property": "effective masses", "method": {"name": "r²SCAN+U+rVV10 without spin–orbit coupling or phonons, as the bare bands' conductivity masses, averaged over each edge's carriers at 300 K", "program": "The DFT code and BoltzTraP2 26.3.1"}, "notes": ["A carrier's mass is the harmonic mean over directions.", "The distance to the next band is the least at one k-point, among the states within 0.1 eV of the edge.", "The masses are averaged over magnetic domains.", "Spin–orbit coupling on its heavy atoms can change the masses markedly.", "The moments are held in their order, which a real crystal may have lost at 300 K. Another order, even of nearly the same energy, can halve or double a heavy mass.", "Values are capped at 50 mₑ. A heavier mass is only rough, and the interpolation's noise can make it far too light.", "These masses can depend strongly on the U, and with the same U two codes differed by a quarter in one of our tests. Real carriers in such a crystal may hop as small polarons, which are left out.", "The remaining notes are on the crystal's structure and ground state.", "In our tests on five chlorides and bromides, the gap in r²SCAN with a U was up to 1.5 eV too narrow.", "r²SCAN+U+rVV10 can choose the wrong magnetic order, or give one to a crystal that really has none.", "With a U, an order of the d orbitals can distort a crystal far more than it really does."], "caution": "Some of these results are doubtful; see the notes after them.", "values": {"electron_mass_mₑ": "over 50", "electron_masses_by_direction_mₑ": {"at 18° from a": "over 50", "along b": "over 50", "at 18° from the normal to the ab plane": "over 50"}, "electron_density_of_states_mass_mₑ": 16, "effective_density_of_conduction_states_at_300_K_per_cm3": 1.7e+21, "distance_to_the_next_conduction_band_of_its_spin_eV": 0.45, "hole_mass_mₑ": 2.4, "hole_masses_by_direction_mₑ": {"normal to the ab plane": 1.7, "along b": 2.9, "along a": 3.1}, "hole_density_of_states_mass_mₑ": 3.5, "effective_density_of_valence_states_at_300_K_per_cm3": 1.6e+20, "distance_to_the_next_valence_band_of_its_spin_eV": 0.08}, "structure": {"cell": {"a": 13.145, "b": 7.625, "c": 7.029, "beta": 95.8}, "sites": [["Cs", "4i", 0.3292, 0, 0.2628], ["Pb", "2a", 0, 0, 0], ["Co", "2c", 0, 0, 0.5], ["Br", "4i", 0.1696, 0, 0.7503], ["Br", "8j", 0.0817, 0.2474, 0.3048]], "relaxed_in": "r²SCAN+U+rVV10 (U = 2.3 eV on Co)", "starting_structure": "a calculated one from the Alexandria database"}, "ground_state": {"method": "r²SCAN+U+rVV10", "program": "dft", "energy_above_hull_meV_per_atom": 40, "magnetic_order": "antiferromagnetic"}, "notes_on_the_results": {"notes": ["Electrons: 220 mₑ at 18° from a, 330 along b and 500 at 18° from the normal to the ab plane, with a harmonic mean of 320. Their density-of-states mass, with all bands and valleys, is 16.4 mₑ. At the edge's own wavevector, the next band of its spin lies 0.48 eV higher. Among the states within 0.1 eV of the edge, that vertical distance falls to about 0.45 eV.", "The magnetic cell is twice as large as the crystal's primitive cell. That folds the bands, so the next band can be the same one, brought from another wavevector.", "The remaining notes are on the crystal's structure and ground state.", "The crystal's relaxation began in space group P-3m1 with 10 atoms in the primitive cell, and didn't keep that symmetry.", "The spins lie 7.0 Å or more apart and hardly couple, so they would be paramagnetic at all but the lowest temperatures."], "on_the_method": {"known_error": "We have no test on magnets or on bands as narrow as its electrons', whose masses depend strongly on the functional and the U, and whose real carriers often hop as small polarons."}}, "run_times": {"this_property": ["r²SCAN+U+rVV10 single point with band energies, 6 runs (20 atoms, 72 k-points, spin-polarised): from 21 s (bands at 1 k-point) to 2.5 min (bands at 279 k-points) on 16 vCPUs, summing to 8.7 min.", "BoltzTraP2, band interpolation and Boltzmann transport (20 atoms, 10 bands, 502 irreducible k-points): 7 s on 4 vCPUs (Intel Xeon).", "Together these used 2.3 vCPU-hours."]}}